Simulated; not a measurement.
{"formula": "TiPdCu2", "space_group": "Pmmn", "property": "electric field gradients and quadrupole couplings", "method": {"name": "r²SCAN", "program": "our DFT code", "known_error": "In our tests on 74 crystals, 83 quadrupole couplings of various elements lay typically 10% from the measured ones, and within 25% four times in five, though small ones can be far off."}, "notes": ["The gradients are for atoms at rest. Vzz is the tensor's principal value of largest size. A coupling is the size of eQVzz/h, for the isotope's tabulated quadrupole moment Q (Stone, IAEA, INDC(NDS)-0833, 2021).", "The gradient at Pd is what is left of large parts that cancel. In our repeats of gradients over 0.3 × 10²¹ V/m² that passed our other checks, our DFT code's and VASP's sizes differed by over a quarter at 3 of 36 sites of Pd and 12 of 55 of Pt."], "caution": "Some of these results are doubtful; see the notes after them.", "structure": {"origin_choice": 2, "cell": {"a": 4.426, "b": 5.201, "c": 4.658}, "sites": [["Ti", "2a", 0.25, 0.25, 0.1482], ["Pd", "2b", 0.25, 0.75, 0.1552], ["Cu", "4e", 0.25, 0.5028, 0.6467]], "relaxed_in": "r²SCAN", "starting_structure": "a calculated one from the Alexandria database"}, "values": {"sites": {"Ti": {"Vzz_1e21_V_per_m2": -1.9, "asymmetry": 0.05, "isotope": "49Ti", "quadrupole_coupling_size_MHz": 11.3, "highest_NQR_line_MHz": 2.43}, "Pd": {"Vzz_1e21_V_per_m2": 9.72, "asymmetry": 0.8, "isotope": "105Pd", "quadrupole_coupling_size_MHz": 155, "highest_NQR_line_MHz": 42.4}, "Cu": {"Vzz_1e21_V_per_m2": 1.19, "asymmetry": 0.14, "Vzz_axis": "at 31° to its shortest bond (to Cu)", "isotope": "63Cu", "quadrupole_coupling_size_MHz": 6.32, "highest_NQR_line_MHz": 3.17}}}, "ground_state": {"method": "r²SCAN", "program": "our DFT code", "energy_above_hull_meV_per_atom": 33, "magnetic_order": "none"}, "notes_on_the_results": {"notes": ["Among the atoms of Cu, Vzz lies along 2 different directions.", "By Löwdin's projections, Cu's d orbitals hold 9.71 electrons, and dxy + dx²−y² − (dxz + dyz)/2 − dz² is +0.02, with z along the axis of Vzz. These counts move charge from anions to cations, so they compare only between sites with like neighbours, and to about 0.03 electron. A positive imbalance makes Vzz more positive, but uneven p orbitals, which aren't counted, often outweigh it.", "At Ti and Pd, a coarser mesh of k-points may change the gradient by up to a quarter, or by 0.04 × 10²¹ V/m² where it is small.", "Where the asymmetry is near 1, Vzz's sign and axis say little."]}, "run_times": {"this_property": ["Our DFT code, r²SCAN single point with electric field gradients, 2 runs (8 atoms): 13 s (1,760 k-points) and 29 s (3,696 k-points) on 16 vCPUs (AMD EPYC).", "Our DFT code, r²SCAN single point (8 atoms, 784 k-points): 35 s on 4 vCPUs (AMD EPYC).", "Together these used 14 vCPU-minutes."]}}